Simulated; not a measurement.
{"formula": "Ge2VO6", "space_group": "C2/c", "property": "orbital make-up of the electronic states", "method": {"name": "r²SCAN+U (U = 1 eV on V), with Löwdin's projections of the states", "program": "our DFT code", "known_error": "In our tests on eleven compounds of Cr to Ni, VASP's U, which acts on other orbitals than our DFT code's, gave the d states 1 to 9 points more of the valence edge, in one made the lowest empty state another band's, and moved the d states' centre up by up to 0.4 eV and the anion's p down by up to 0.6 in the five where those were compared, while another choice of orbitals often changes a share by 10 to 60% of itself."}, "notes": ["Our DFT code projects the states on free atoms' orbitals, made orthogonal by Löwdin's method, and our own script averages over energy, so counts and shares are approximate.", "A shell's centre is the mean energy of the middle 80% of its filled states, over all its element's atoms, and its marks are the means around their 10% and 90% points. Its count includes its share of the bonds, so a formally empty shell has one too.", "What a shell has below the lowest energy that is counted, as in the 2s bands of N, O and F, is left out, so its count can be short.", "Energies are from the valence-band top, and states are counted down to −12 eV, or −17 for Ge 4s. A shell may have gaps between its marks, so its centre is a mean and needn't be a level. Weight in a distant band can pull a mark far out, and the centre too.", "The U lowers the filled states of the shell that it acts on and raises the empty ones, so these figures depend on its size.", "The shares of the highest filled and the lowest empty state are means over any states that are degenerate with them. Those within 0.3 eV can differ, since a flatter band nearby can outweigh that state.", "The rest of the states lies in shells that aren't named, such as most elements' outer s, or in no orbital, as between the atoms. Most metals' empty p shells aren't projected on, so their neighbours' counts and shares take in part of that weight.", "The remaining notes are on the crystal's structure and ground state.", "r²SCAN+U can choose the wrong magnetic order, or give one to a crystal that really has none.", "A U can give moments to a compound with one d electron that really has none, as it does the metal SrVO₃, and VO₂, whose ions really pair."], "caution": "The crystal's structure or ground state is in some doubt; see the notes after the results.", "structure": {"cell": {"a": 9.955, "b": 8.81, "c": 5.516, "beta": 110.53}, "sites": [["Ge", "8f", 0.2036, 0.088, 0.2658], ["V", "4e", 0, 0.3989, 0.25], ["O", "8f", 0.1067, 0.4307, 0.6153], ["O", "8f", 0.1327, 0.0221, 0.9511], ["O", "8f", 0.1455, 0.2762, 0.2422]], "relaxed_in": "r²SCAN+U (U = 1 eV on V)", "starting_structure": "a calculated one from the Alexandria database"}, "values": {"filled_shells": {"Ge 4s": {"electrons_per_atom": 0.5, "centre_eV": -8.78, "lower_mark_eV": -9.9, "upper_mark_eV": -6.2}, "Ge 4p": {"electrons_per_atom": 0.9, "centre_eV": -5.58, "lower_mark_eV": -7.1, "upper_mark_eV": -3.2}, "V 3d": {"electrons_per_atom": 2.9, "centre_eV": -3.64, "lower_mark_eV": -6.5, "upper_mark_eV": -0.2}, "O 2p": {"electrons_per_atom": 5.0, "centre_eV": -3.84, "lower_mark_eV": -7.0, "upper_mark_eV": -2.0}}, "shares_within_0.3_eV_of_the_valence_band_top_percent": {"V 3d": 64, "O 2p": 31, "Ge 4p": 2, "Ge 4s": 1, "the rest": 3}, "shares_within_0.3_eV_of_the_conduction_band_bottom_percent": {"V 3d": 76, "O 2p": 19, "Ge 4p": 1, "Ge 4s": 1, "the rest": 3}, "shares_of_the_highest_filled_state_percent": {"V 3d": 61, "O 2p": 34, "Ge 4p": 2, "the rest": 3}, "shares_of_the_lowest_empty_state_percent": {"V 3d": 77, "O 2p": 17, "Ge 4s": 2, "Ge 4p": 1, "the rest": 3}, "other_spins_edge_below_the_valence_band_top_eV": 1.59, "other_spins_edge_above_the_conduction_band_bottom_eV": 0.74, "top_and_bottom_have_opposite_spins": false}, "ground_state": {"method": "r²SCAN+U", "program": "our DFT code", "energy_above_hull_meV_per_atom": 97, "magnetic_order": "ferromagnetic"}, "notes_on_the_results": {"notes": ["The remaining notes are on the crystal's structure and ground state.", "The crystal lies 97 meV per atom above another structure of this formula, one from our own calculations in space group P4_2/mnm.", "The electrons with a U may settle in several states, and this is the lowest that a search found in this cell."]}, "run_times": {"this_property": ["Our DFT code, r²SCAN+U single point with density of states (18 atoms, 80 k-points, 891-point k-mesh for the density of states, spin-polarised): 50 s on 16 vCPUs (AMD EPYC)."]}}